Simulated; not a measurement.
{"formula": "Sr2Au2Bi", "space_group": "P4/mbm", "property": "plasma frequency and Fermi velocity", "method": {"name": "r²SCAN+rVV10", "program": "The DFT code and BoltzTraP2 26.3.1", "known_error": "In our tests on 28 metals, its plasma frequencies missed the measured ones by 13% in the median and were mostly too high, most of all in the magnets Fe and FeSn, at 1.7 and 2.6 times the measured."}, "notes": ["BoltzTraP2 interpolated the bands from 90 irreducible k-points. The sums over the Fermi surface are at 300 K, without spin–orbit coupling. The plasma frequency is Drude's, unscreened. All electrons are taken to have one mean free path λ, which isn't calculated. Correlations that make electrons heavier are left out."], "structure": {"cell": {"a": 8.315, "c": 4.05}, "sites": [["Sr", "4g", 0.1789, 0.6789, 0], ["Au", "4h", 0.3822, 0.8822, 0.5], ["Bi", "2b", 0, 0, 0.5]], "relaxed_in": "r²SCAN+rVV10", "starting_structure": "a calculated one from the Alexandria database"}, "values": {"plasma_frequency_eV": 4.74, "rms_fermi_velocity_1e5_m_per_s": 7.65, "resistivity_times_mean_free_path_1e-16_ohm_m2": 17.5, "lowest_plasma_frequency_eV": 4.54, "highest_plasma_frequency_eV": 5.13, "resistivity_times_mean_free_path_along_best_axis_1e-16_ohm_m2": 15.4, "resistivity_times_mean_free_path_along_worst_axis_1e-16_ohm_m2": 18.8}, "ground_state": {"method": "r²SCAN+rVV10", "program": "dft", "energy_above_hull_meV_per_atom": 77, "magnetic_order": "none"}, "notes_on_the_results": {"notes": ["The plasma frequency is 4.54 eV in the ab plane and 5.13 along c, with a root mean square of 4.74. On their own k-mesh, these sums have 0.41 states per eV and atom at the Fermi level.", "The resistivity times λ is 18.8 × 10⁻¹⁶ Ω m² in the ab plane and 15.4 along c, with a harmonic mean of 17.5.", "The remaining notes are on the crystal's structure and ground state.", "Another structure of this formula, one from OQMD in space group Cmmm, lies 65 meV per atom below the crystal."]}, "run_times": {"this_property": ["r²SCAN+rVV10 single point with band energies, 3 runs (10 atoms, 160 k-points): from 9 s (bands at 40 k-points) to 24 s (bands at 90 k-points) on 16 vCPUs, summing to 47 s.", "BoltzTraP2, band interpolation and Boltzmann transport, 2 runs (10 atoms, 6 bands): 6 s (40 irreducible k-points) and 9 s (90 irreducible k-points) on 4 vCPUs (AMD EPYC).", "Together these used 14 vCPU-minutes."]}}